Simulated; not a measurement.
{"formula": "BaGaN", "space_group": "Cm", "property": "Bader charges", "method": {"name": "r²SCAN, with Bader's analysis of the density", "program": "our DFT code", "known_error": "In our tests on over 100 crystals, our DFT code's and VASP's mean charges of an element differed by 0.01 e in the median, and by about 0.3 e at most, in perchlorates, where our DFT code's match a calculation with all the electrons."}, "notes": ["Sites are numbered by element in the order of the structure's list, and are given only where an element's atoms differ by 0.05 e or more.", "A Bader charge is not an oxidation state: in a salt it's usually smaller, and in an alloy it also counts how the atoms share the space.", "Our own script averages the atoms' charges, and gives any maximum of the density on a bond between two like atoms of a non-metal or metalloid to those atoms.", "Electrons between the atoms, as in an electride, count as an atom's unless the density has a maximum there."], "caution": "The crystal's structure or ground state is in some doubt; see the notes after the results.", "structure": {"cell": {"a": 7.561, "b": 4.308, "c": 8.878, "beta": 95.16}, "sites": [["Ba", "2a", 0, 0, 0], ["Ba", "2a", 0.0625, 0, 0.583], ["Ga", "2a", 0.363, 0, 0.2964], ["Ga", "2a", 0.6963, 0, 0.2969], ["N", "2a", 0.2986, 0, 0.8493], ["N", "2a", 0.4195, 0, 0.7629]], "relaxed_in": "r²SCAN", "starting_structure": "a calculated one from the Alexandria database"}, "values": {"mean_charges_e": {"Ba": 1.32, "Ga": -0.6, "N": -0.72}, "charges_of_unlike_sites_e": {"Ga1": -0.55, "Ga2": -0.66}, "mean_basin_volumes_Å3": {"Ba": 28.3, "Ga": 27.1, "N": 16.6}}, "ground_state": {"method": "r²SCAN", "program": "our DFT code", "energy_above_hull_meV_per_atom": 120, "magnetic_order": "antiferromagnetic"}, "notes_on_the_results": {"notes": ["The remaining notes are on the crystal's structure and ground state.", "Another structure of this formula, one from Alexandria in space group C2/m, lies 66 meV per atom below the crystal.", "Only some starts reach its moments, and DFT often gives such a metal moments that the real one lacks, so this one's may not be real."]}, "run_times": {"this_property": ["Our DFT code, r²SCAN single point with Bader charges (12 atoms, 384 k-points, spin-polarised): 85 s on 16 vCPUs (AMD EPYC)."]}}